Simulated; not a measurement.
{"formula": "Gd2In", "space_group": "P6_3/mmc", "property": "Bader charges", "method": {"name": "r²SCAN, with Bader's analysis of the density", "program": "our DFT code", "known_error": "In our tests on over 100 crystals, our DFT code's and VASP's mean charges of an element differed by 0.01 e in the median, and by about 0.3 e at most, in perchlorates, where our DFT code's match a calculation with all the electrons."}, "notes": ["Sites are numbered by element in the order of the structure's list, and are given only where an element's atoms differ by 0.05 e or more.", "A Bader charge is not an oxidation state: in a salt it's usually smaller, and in an alloy it also counts how the atoms share the space.", "Our own script averages the atoms' charges, and gives any maximum of the density on a bond between two like atoms of a non-metal or metalloid to those atoms.", "Electrons between the atoms, as in an electride, count as an atom's unless the density has a maximum there.", "The remaining notes are on the crystal's structure and ground state.", "r²SCAN can choose the wrong magnetic order in a metal."], "caution": "The crystal's structure or ground state is in some doubt; see the notes after the results.", "structure": {"cell": {"a": 5.438, "c": 6.762}, "sites": [["Gd", "2a", 0, 0, 0], ["Gd", "2c", "1/3", "2/3", 0.25], ["In", "2d", "1/3", "2/3", 0.75]], "relaxed_in": "r²SCAN", "starting_structure": "a measured one from the Crystallography Open Database"}, "values": {"mean_charges_e": {"Gd": 0.99, "In": -1.98}, "charges_of_unlike_sites_e": {"Gd1": 0.89, "Gd2": 1.09}, "mean_basin_volumes_Å3": {"Gd": 23.4, "In": 39.8}}, "ground_state": {"method": "r²SCAN", "program": "our DFT code", "energy_above_hull_meV_per_atom": 0, "magnetic_order": "ferromagnetic", "kind_of_order_is_decided_in_this_method": false}, "notes_on_the_results": {"notes": ["The remaining notes are on the crystal's structure and ground state.", "The magnetic order is undecided, since the lowest states are too close to rank with confidence."]}, "run_times": {"this_property": ["Our DFT code, r²SCAN single point with Bader charges (6 atoms, 1,152 k-points, spin-polarised): 2.0 min on 4 vCPUs (AMD EPYC)."]}}